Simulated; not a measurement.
{"formula": "CsLi2SbS4", "space_group": "I-42m", "property": "Mössbauer parameters", "of": {"nucleus": "121Sb"}, "method": {"name": "r²SCAN+rVV10", "program": "dft", "known_error": "In our tests its isomer shifts missed 16 measured ones by 0.5 mm/s on average, and its quadrupole couplings missed 83 measured ones of various elements, three of them Sb's, by 10% in the median."}, "notes": ["The parameters are for atoms at rest. Velocities are for the γ ray of 37.13 keV. The coupling is eQVzz, for the ground level's tabulated quadrupole moment Q of −543 mb (Stone, IAEA, INDC(NDS)-0833, 2021).", "The isomer shift is against InSb, from the density at the nucleus by a straight line that is fitted to the measured shifts of 16 sites. In our tests that line put InSb itself at +0.47 mm/s, and not at zero. How well it ranks similar crystals hasn't been tested.", "Spin–orbit coupling is left out, which can move the gradients at and beside Sb. In our tests it moved some heavy elements' by next to nothing, and Bi's in Bi₂Se₃ by over half.", "The remaining notes are on the crystal's structure and ground state.", "The gap in r²SCAN+rVV10 is typically 20 to 30% too narrow, by our tests."], "values": {"sites": {"Sb": {"isomer_shift_mm_per_s": 2.76, "quadrupole_coupling_mm_per_s": 1.12, "Vzz_1e21_V_per_m2": -2.55, "asymmetry": 0, "Vzz_axis": "along c"}}}, "structure": {"cell": {"a": 6.896, "c": 8.846}, "sites": [["Cs", "2a", 0, 0, 0], ["Li", "4d", 0, 0.5, 0.25], ["Sb", "2b", 0, 0, 0.5], ["S", "8i", 0.1929, 0.1929, 0.3419]], "relaxed_in": "r²SCAN+rVV10", "starting_structure": "a calculated one from the Alexandria database"}, "ground_state": {"method": "r²SCAN+rVV10", "program": "dft", "energy_above_hull_meV_per_atom": 50, "magnetic_order": "none"}, "notes_on_the_results": {"notes": ["By Löwdin's projections, Sb's valence shell holds 1.33 s and 2.46 p electrons, of which the p orbital along the axis of Vzz holds 0.83 electrons, and the two across it 0.82 each on average. These counts move charge from anions to cations, so they compare only between sites with like neighbours, and to about 0.03 electron. In our tests an imbalance of under 0.2 electron followed the gradient poorly. In a few test crystals an s electron was worth about −19 mm/s of shift, and a p electron +1."]}, "run_times": {"this_property": ["r²SCAN+rVV10 single point with electric field gradients (8 atoms, 192 k-points): 17 s on 4 vCPUs (Intel Xeon).", "r²SCAN+rVV10 single point (8 atoms, 192 k-points): 17 s on 4 vCPUs (Intel Xeon).", "Together these used 2.3 vCPU-minutes."]}}